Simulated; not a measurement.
{"formula": "SrPdSi", "space_group": "P2_13", "property": "Seebeck coefficient against doping and temperature", "of": {"carriers": "holes"}, "method": {"name": "Boltzmann equation at a constant relaxation time, on HSE06's bands with spin–orbit coupling, as our own script fitted them to its levels and r²SCAN's", "program": "The DFT code and BoltzTraP2 26.3.1", "known_error": "In our tests on five undoped semimetals at 300 K, it had the wrong sign in two, and missed the measured coefficients by 8 to 79 μV/K, while it gave another, Fe₂VAl, a false gap of about 1 eV. In later tests with the DFT code on ScAs and WSi₂, whose bands overlap by over 1 eV, it had the right signs, and missed their small coefficients by up to 7 μV/K. Our only test on a doped crystal whose bands overlap by over 0.1 eV in r²SCAN was Cu₃SbSe₄, which is really a semiconductor, and there it missed measured coefficients by up to 370 μV/K."}, "notes": ["Each mass is that of one parabolic band with as many holes and the same conductivity or Seebeck coefficient. Those are of the holes alone, and count the undoped crystal's own among them.", "While one sign of carrier conducts, the coefficient depends on how the relaxation time changes with energy, and not on its length. The second set of values has scattering in proportion to the density of states, which in doped crystals missed measurements by more, nearly always falling short, and sometimes had the wrong sign. Among undoped semimetals it had the measured sign in CoSi, NbP, NbAs, TaAs and ScAs, but on r²SCAN's bands not in Fe₂VAl.", "Doping only moves the Fermi level in the static crystal's bands, which is crude at 10²¹ per cm³. Phonon drag and polarons are left out, and whether the crystal can be so doped or so heated isn't calculated."], "caution": "Some of these results are doubtful; see the notes after them.", "structure": {"cell": {"a": 6.527}, "sites": [["Sr", "4a", 0.1196, 0.1196, 0.1196], ["Pd", "4a", 0.8404, 0.8404, 0.8404], ["Si", "4a", 0.4117, 0.4117, 0.4117]], "relaxed_in": "r²SCAN", "starting_structure": "a calculated one from the Materials Project"}, "values": {"net_doping_per_cm3": [1e+18, 1e+19, 1e+20, 1e+21], "seebeck_coefficient_microvolt_per_K": {"300 K": [8, 8, 8, 9], "600 K": [17, 17, 17, 18], "900 K": [25, 25, 25, 27]}, "seebeck_coefficient_with_scattering_by_density_of_states_microvolt_per_K": {"300 K": [3, 3, 2, 1], "600 K": [6, 6, 6, 2], "900 K": [11, 11, 10, 3]}, "conductivity_over_relaxation_time_1e18_per_ohm_m_s": {"300 K": [150, 150, 150, 170], "600 K": [150, 150, 150, 170], "900 K": [150, 150, 150, 170]}, "undoped_seebeck_coefficient_microvolt_per_K": {"300 K": 8, "600 K": 17, "900 K": 25}, "undoped_seebeck_coefficient_with_scattering_by_density_of_states_microvolt_per_K": {"300 K": 3, "600 K": 6, "900 K": 11}, "undoped_conductivity_over_relaxation_time_1e18_per_ohm_m_s": {"300 K": 150, "600 K": 150, "900 K": 150}, "undoped_carriers_of_each_sign_per_cm3": {"300 K": 1.2e+21, "600 K": 1.2e+21, "900 K": 1.2e+21}, "fermi_level_below_the_valence_band_top_eV": {"300 K": [0.65, 0.65, 0.67, 0.78], "600 K": [0.65, 0.65, 0.66, 0.78], "900 K": [0.65, 0.65, 0.66, 0.77]}, "conductivity_mass_in_electron_masses": {"300 K": [0.34, 0.34, 0.34, 0.39], "600 K": [0.34, 0.34, 0.35, 0.39], "900 K": [0.35, 0.35, 0.36, 0.4]}, "seebeck_mass_in_electron_masses": {"300 K": [0.7, 0.7, 0.71, 0.83], "600 K": [0.72, 0.72, 0.73, 0.83], "900 K": [0.74, 0.74, 0.75, 0.84]}, "highest_power_factor_over_relaxation_time_1e10_W_per_m_K2_s": {"300 K": 1.4, "600 K": 5.6, "900 K": 12}, "doping_at_that_power_factor_per_cm3": {"300 K": 1e+21, "600 K": 1e+21, "900 K": 1e+21}, "seebeck_coefficient_at_that_power_factor_microvolt_per_K": {"300 K": 9, "600 K": 18, "900 K": 27}, "overlap_of_these_bands_eV": 1.22}, "ground_state": {"method": "r²SCAN", "program": "dft", "energy_above_hull_meV_per_atom": 0, "magnetic_order": "none"}, "notes_on_the_results": {"notes": ["The bands are r²SCAN's, corrected by a fit to HSE06's own levels at 46 k-points. Near the edges the fit misses a point that is left out of it by about 10 meV, on average.", "The bands have an overlap of 1.22 eV, against an overlap of 1.06 eV in r²SCAN with spin–orbit coupling. A narrow gap or an overlap can change much with the method, and these results with it.", "Within 0.3 eV of their top, the valence bands have maxima at a point near k = (0.47, 0.47, 0.47) (8 valleys, with one spin) and at R (one valley, shared by 2 bands, 0.11 eV lower). Here k is in the reciprocal axes of the conventional cell. Valleys with a barrier of under 15 meV between them count as one. Where the coupling parts the spins, a valley that is named for a point may lie beside it.", "BoltzTraP2 interpolated the bands from 566 k-points that symmetry leaves distinct, and misses further points in and around the overlap by about 3 meV.", "If the real crystal has a gap, even HSE06 may leave it too narrow or closed, since the structure was relaxed without one, which can move the bonds that set it.", "The undoped crystal's own electrons and holes change the coefficient by 10 μV/K or more up to 10²¹ per cm³ at 300 K, up to 10²¹ at 600 K and up to 10²¹ at 900 K, and the second set's often at heavier doping and lower temperature too. Those values hang on the overlap, and on giving electrons and holes the same relaxation time.", "The undoped values hang on the overlap, and the coefficient above all on the assumption that electrons and holes have the same relaxation time.", "The highest power factor is sought among the dopings of 10¹⁷ to 10²¹ per cm³ that give the coefficient the carriers' own sign, and leave the Fermi level within 0.5 eV of the overlap. At 300, 600 and 900 K it is still rising at one of those limits. At 300, 600 and 900 K its coefficient is under 100 μV/K in size, so the carriers' own conduction of heat would leave a poor thermoelectric.", "The remaining notes are on the crystal's structure and ground state.", "Learned potentials relaxed some other structures of this formula and put them higher, and DFT didn't calculate them, so one may still be lower."]}, "run_times": {"this_property": ["r²SCAN+SOC single point with band energies, 11 runs (12 atoms, 250 k-points): from 21 s (bands at 4 k-points) to 94 s (bands at 85 k-points) on 16 vCPUs (AMD EPYC), summing to 10 min.", "Gaussian-process model of a hybrid's correction to the bands, 4 runs: 2 s each on 4 vCPUs (Intel Xeon), summing to 8 s.", "HSE06+SOC single point with band energies, 4 runs (12 atoms, 3×3×3 k-mesh, light settings): from 5.6 min (bands at 9 k-points) to 9.0 min (bands at 12 k-points) on 32 vCPUs (AMD EPYC), summing to 30 min.", "BoltzTraP2, band interpolation and Boltzmann transport (12 atoms, 24 bands, 566 irreducible k-points): 10 s on 4 vCPUs (Intel Xeon).", "BoltzTraP2, band interpolation and search for valleys (12 atoms, 24 bands, 566 irreducible k-points): 8 s on 4 vCPUs (Intel Xeon).", "Together these used 19 vCPU-hours."]}}